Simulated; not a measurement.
{"formula": "Ba2CuGe2O7", "space_group": "P-42_1m", "property": "lattice thermal conductivity", "of": {"temperature_K": 300}, "method": {"name": "the phonons' Boltzmann equation with three-phonon, four-phonon and isotope scattering but none by spins, and wave-like tunnelling between branches, on forces from r²SCAN", "program": "The DFT code, phono3py 4.13 and FourPhonon 1.3, with our own scripts for the force constants", "known_error": "In our tests near 300 K, some in PBEsol, crystals that were too anharmonic for this method or had imaginary modes came out at 0.3 to 4 times the measured value."}, "notes": ["The crystal is taken as perfectly ordered, and any mixing of its elements on one kind of site, as in a solid solution, would usually lower the conductivity, and greatly if their masses differ widely.", "The forces are those of the antiferromagnetic state that was calculated, at 0 K. Heat that the spins carry is left out, and so is their scattering of phonons. That scattering would lower the lattice's part, above all where the spins are disordered. In our test at 300 K, MnF₂, MnO and MnTe, and NiO and Fe₂O₃ with a U, came out at 0.7 to 1.4 times their measured conductivities, but Cr₂O₃ at 3.4 times.", "An element's sites are numbered in the order in which the structure lists them.", "Wavevectors q are in the reciprocal axes of the conventional cell.", "The remaining notes are on the crystal's structure and ground state.", "r²SCAN can choose the wrong magnetic order, or give one to a crystal that really has none."], "caution": "Some of these results are doubtful; see the notes after them.", "structure": {"cell": {"a": 8.513, "c": 5.418}, "sites": [["Ba", "4e", 0.1664, 0.6664, 0.4922], ["Cu", "2a", 0, 0, 0], ["Ge", "4e", 0.3615, 0.8615, 0.0226], ["O", "2c", 0, 0.5, 0.8497], ["O", "4e", 0.3667, 0.8667, 0.7045], ["O", "8f", 0.0816, 0.1856, 0.8355]], "relaxed_in": "r²SCAN", "starting_structure": "a calculated one from the Materials Project"}, "values": {"conductivity_W_per_m_K": null}, "ground_state": {"method": "r²SCAN", "program": "dft", "energy_above_hull_meV_per_atom": 29, "magnetic_order": "antiferromagnetic"}, "notes_on_the_results": {"notes": ["The conductivity isn't settled, since at 300 K the calculated widths of its phonons are on average 11.7% of their frequencies, and we trust this perturbation theory only up to 8%. Without four-phonon scattering, whose calculated rates are unsure once they are so high, the mean width would be 7.1%. The fitted force constants give no imaginary phonon.", "The solution itself came to 0.82 W/(m K), as a mean over directions. That and the figures below may be far off, and count as no values. In our tests, crystals that were too anharmonic mostly came out at 0.4 to 0.9 times their measured conductivities, but CuI at 4 times. The force constants were fitted to the forces in 58 randomly displaced supercells, with Born charges found by perturbation theory with PBEsol+U, on the crystal as relaxed in that, with a U of 7 eV on Cu.", "By direction, the solution came to 0.93 W/(m K) in the plane of a and b, and 0.60 along c.", "The heat capacity is 2.00 MJ/(m³ K). In displacements as large as classical thermal motion's, the cubic forces are 17% of the harmonic ones. The strongest bonds set that figure, which says little of a loosely held atom. Over all the modes, most of which carry little heat, the phonons' widths are on average 11.7% of their frequencies, and would be 7.1% without four-phonon scattering. Four-phonon collisions make 32% of the scattering of those that carry the heat.", "Half of the heat is carried by phonons below 55 cm⁻¹, and nine tenths below 327, in a spectrum that reaches 826 and whose widest gap runs from 510 to 694. Half is carried by free paths of over 1.4 nm, in modes that hold 1.2% of the heat capacity. Half is carried by phonons that are faster than 2.1 km/s, and half by those that live longer than 1.2 ps. These medians follow whichever modes still carry the heat, so more scattering can raise them.", "By frequency, in steps of 100 cm⁻¹ from zero, the shares of the heat are 64, 17, 5, 8, 1 and 0%, with 5% above 600. By branch, counted from the lowest at each wavevector, the first 6 carry 13, 29, 7, 3, 1 and 3%, and the other 66 together 44%.", "These are the 8 modes with the largest shares of the heat on this mesh of 225 wavevectors, each with its number of equivalent wavevectors, its frequency, speed and lifetime, and their joint share: branch 2 at q = (1/5, 0, 0), ×4, 23 cm⁻¹, 2.7 km/s, 16 ps, 12.7%; branch 2 at q = (1/5, 0, 1/9), ×8, 28 cm⁻¹, 2.5 km/s, 4.4 ps, 4.9%; branch 1 at q = (1/5, 0, 1/9), ×8, 25 cm⁻¹, 2.2 km/s, 4.5 ps, 3.7%; branch 3 at q = (1/5, 0, 0), ×4, 38 cm⁻¹, 3.8 km/s, 2.2 ps, 3.4%; branch 1 at q = (1/5, 0, 0), ×4, 19 cm⁻¹, 2.2 km/s, 6.2 ps, 3.3%; branch 2 at q = (1/5, 1/5, 1/9), ×8, 32 cm⁻¹, 2.1 km/s, 3.8 ps, 2.5%; branch 2 at q = (0, 0, 1/9), ×2, 17 cm⁻¹, 2.4 km/s, 9.6 ps, 2.5%; branch 1 at q = (0, 0, 1/9), ×2, 17 cm⁻¹, 2.4 km/s, 9.6 ps, 2.5%. The modes nearest Γ also stand for the longer waves that the mesh misses, so their shares, and those of the lowest frequencies, depend on the mesh. The four-phonon rates are sampled at random, so the lifetime and share of a mode that is scattered mostly that way can be far off.", "It would be 32% higher without four-phonon scattering, the same with one isotope of each element, and the same by relaxation times, which treat every collision as resisting the flow. Tunnelling between modes gives 59% of it, or 0.48 W/(m K), which is left out of the shares of the heat above. Our own correction for the longest sound waves, which phono3py's mesh samples poorly, gives 7% of the conductivity. In grains of 100 nm, whose walls scatter every phonon, it is 0.79 W/(m K), or 96% as much. Of the heat in those grains, tunnelling aside, half is carried below 63 cm⁻¹ and nine tenths below 341, and the lowest three branches carry 44%. With the bulk crystal's tunnelling, the conductivity within such a grain is 0.90 W/(m K) along a, 0.90 along b and 0.58 along c. Tunnelling isn't calculated again for the mean values without four-phonon scattering, with one isotope of each element and in grains, but is held at 0.48 W/(m K).", "By the fitted force constants, the lowest optical mode at Γ is 51 cm⁻¹, moving the atoms mostly perpendicular to c, with 91% of its kinetic energy on Ba; and the lowest mode of the waves that double the cell, at X, is 37 cm⁻¹, with 46% of its kinetic energy on Ba, 31% on O (22% on O3) and 14% on Ge. Under 40 cm⁻¹ the fit can be off by tens of cm⁻¹, and can hide a weak instability.", "At 300 K its phonons are strongly damped. Heat then also shifts their frequencies, which is left out, and can change the value by a third or more.", "A separate calculation of its harmonic spectrum, by frozen waves, found no imaginary mode at its own wavevectors.", "The remaining notes are on the crystal's structure and ground state.", "In rougher runs, whose k-points may differ, another magnetic order has nearly the lowest one's energy, and a gap in r²SCAN that is about 0.3 eV narrower.", "Without a U, the gap in r²SCAN of a compound with moments on an open d shell can be several times too narrow."]}, "run_times": {"this_property": ["Drawing of randomly displaced supercells: 2 s on 4 vCPUs (Intel Xeon).", "r²SCAN single point, 62 runs (spin-polarised): from 25 s (72 atoms, 6 k-points) to 2.4 min (120 atoms, 9 k-points) on 16 vCPUs (AMD EPYC), summing to 56 min.", "PBEsol+U single point, 4 runs (24 atoms, spin-polarised): from 14 s (16 k-points, light settings) to 30 s (24 k-points) on 4 vCPUs (AMD EPYC), summing to 88 s.", "PBEsol+U single point (24 atoms, 175 k-points, spin-polarised): 30 s on 16 vCPUs (AMD EPYC).", "PBEsol+U search for the lowest filling of the orbitals, 2 runs (24 atoms, 8 k-points, spin-polarised, light settings): 13 to 71 s each on 4 vCPUs (AMD EPYC).", "PBEsol+U relaxation (24 atoms, 24 k-points, spin-polarised, 6 steps): 24 s on 16 vCPUs (AMD EPYC).", "PBEsol+U single point with band energies, 2 runs (24 atoms, 175 k-points, spin-polarised): 35 s (bands at 31 k-points) and 45 s (bands at 28 k-points) on 16 vCPUs (AMD EPYC).", "PBEsol+U DFPT permittivity and Born charges with their ground state (24 atoms, 54 k-points, 96-point k-mesh for the field's response in a reduced basis, spin-polarised): 7.1 min on 16 vCPUs (AMD EPYC).", "phono3py and FourPhonon, phonon Boltzmann transport with three-phonon scattering and randomly sampled four-phonon processes, after a fit of force constants to given forces (24 atoms, 225 three-phonon q-points): 3.1 min on 16 vCPUs (AMD EPYC).", "Together these used 18 vCPU-hours."]}}